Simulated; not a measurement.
{"formula": "LaCrPuO6", "space_group": "P-31c", "property": "effective masses", "method": {"name": "r²SCAN without spin–orbit coupling or phonons, as the bare bands' conductivity masses, averaged over each edge's carriers at 300 K", "program": "The DFT code and BoltzTraP2 26.3.1"}, "notes": ["A carrier's mass is the harmonic mean over directions.", "The distance to the next band is the least at one k-point, among the states within 0.1 eV of the edge.", "A density-of-states mass is that of one band with both spins which would hold as many carriers.", "The moments are held in their order, which a real crystal may have lost at 300 K. Another order, even of nearly the same energy, can halve or double a heavy mass.", "In reality an actinide's 5f bands are much changed by spin–orbit coupling and by correlation, which are left out, so the figures for any edge that is made of them are only a rough guide.", "The remaining notes are on the crystal's structure and ground state.", "A partly filled 5f shell has several states in r²SCAN, and a calculation can end in one that is up to 0.1 eV per atom above the lowest, with another gap and another ranking of the magnetic orders.", "r²SCAN puts the filled 5f levels of plutonium too high and the empty ones too low, so the real gap may be much wider than r²SCAN's, as it was by 1.5 to 2 eV in our tests of three dioxides.", "With spin–orbit coupling a gap in r²SCAN is usually too narrow, so it needn't be nearer the real one than the gap without.", "r²SCAN can choose the wrong magnetic order, or give one to a crystal that really has none."], "caution": "Some of these results are doubtful; see the notes after them.", "structure": {"cell": {"a": 5.299, "c": 10.473}, "sites": [["La", "2b", 0, 0, 0], ["Cr", "2c", "1/3", "2/3", 0.25], ["Pu", "2d", "2/3", "1/3", 0.25], ["O", "12i", 0.0162, 0.3704, 0.1446]], "relaxed_in": "r²SCAN", "starting_structure": "a calculated one from the Alexandria database"}, "values": {"electron_mass_mₑ": 34, "electron_masses_by_direction_mₑ": {"in the ab plane": 33, "along c": 35}, "electron_density_of_states_mass_mₑ": 21, "effective_density_of_conduction_states_at_300_K_per_cm3": 2.4e+21, "conduction_bottom_at": "M", "distance_to_the_next_conduction_band_of_its_spin_eV": 0.0, "distance_to_the_conduction_bottom_of_the_other_spin_eV": 0.86, "hole_mass_mₑ": 4.6, "hole_masses_by_direction_mₑ": {"in the ab plane": 4.9, "along c": 4.0}, "hole_density_of_states_mass_mₑ": 2.7, "effective_density_of_valence_states_at_300_K_per_cm3": 1.1e+20, "valence_top_at": "Γ", "distance_to_the_next_valence_band_of_its_spin_eV": 0.0, "distance_to_the_valence_top_of_the_other_spin_eV": 1.42}, "ground_state": {"method": "r²SCAN", "program": "dft", "energy_above_hull_meV_per_atom": 152, "magnetic_order": "ferromagnetic", "kind_of_order_is_decided_in_this_method": false}, "notes_on_the_results": {"notes": ["Spin–orbit coupling, which is left out, takes much of r²SCAN's gap, so the real masses may be far from these, and even several times lighter.", "The gap of these bands, 0.49 eV, is well under HSE06's, 1.87, so their edges may be other states than the real ones, or have other shapes.", "The real crystal may be a metal, without these band edges.", "The remaining notes are on the crystal's structure and ground state.", "The ground state's moments on plutonium are the spins alone, without the orbital moments that spin–orbit coupling brings. The real moments on plutonium, and their order, may be quite different, or they may vanish.", "The magnetic order is undecided, since the lowest states are too close to rank with confidence.", "The gap depends on the order: in r²SCAN and on the same k-points, another state, with opposed spins and no net moment, has a gap that is 0.06 eV wider."], "on_the_method": {"known_error": "We have no test on magnets or on bands as narrow as its electrons' and holes', whose masses depend strongly on the functional, and whose real carriers often hop as small polarons."}}, "run_times": {"this_property": ["r²SCAN single point with band energies, 5 runs (18 atoms, 192 k-points, spin-polarised): from 31 s (bands at 35 k-points) to 2.0 min (bands at 320 k-points) on 16 vCPUs (Intel Xeon), summing to 5.5 min.", "BoltzTraP2, band interpolation and Boltzmann transport (18 atoms, 10 bands, 223 irreducible k-points): 6 s on 4 vCPUs (AMD EPYC).", "Together these used 88 vCPU-minutes."]}}